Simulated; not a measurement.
{"formula": "Mn3Ta2Se8", "space_group": "Pbam", "property": "relaxed structure and formation energy", "method": {"name": "r²SCAN", "program": "dft", "known_error": "On magnetic metals in our tests, it missed measured formation enthalpies by 0.08 eV per atom and volumes by 2% on average. Its competing phases and elements may have used any of our builds. Put on one zero, their energies agreed within 0.13 meV per atom in nine of ten, but about one magnetic run in fifty ended in another state."}, "notes": ["A learned potential took the relaxation's first steps, and DFT finished it. No distortion of lower symmetry was looked for, except any that an order of spins or orbitals brings, so the crystal may be unstable against one.", "The values with spin–orbit coupling rest on a further run, with no atom moved and the spins started along c. All the others leave it out.", "The hull is built from a list of measured and predicted phases of these elements, in the same method. Most of those were relaxed by a learned potential and then loosely by DFT, which in a few left the potential's cell as it was.", "In our tests the cohesive energies of 22 transition metals missed by 0.4 eV per atom on average, and a compound carries its elements' errors in proportion.", "The states at the Fermi level are averaged over about 0.1 eV.", "A label such as Mn1 counts that element's sites, in the structure's order.", "The formation energy is relative to antiferromagnetic δ-Mn (lower in r²SCAN than its usual form), bcc Ta and trigonal Se.", "Our list of phases has no other structure of this formula, so none was compared.", "Without a U, r²SCAN can turn an insulating sulfide or selenide with moments into a metal, as r²SCAN did GaV₄S₈ in our tests, though most such metals had no gap in HSE06 either.", "r²SCAN can give a metal moments that are too large, or that the real one lacks, and can choose the wrong order."], "structure": {"cell": {"a": 11.19, "b": 15.518, "c": 3.484}, "sites": [["Mn", "2a", 0, 0, 0], ["Mn", "4g", 0.1487, 0.2746, 0], ["Ta", "4h", 0.1852, 0.8799, 0.5], ["Se", "4g", 0.0177, 0.8441, 0], ["Se", "4g", 0.2156, 1.0026, 0], ["Se", "4h", 0.0806, 0.3733, 0.5], ["Se", "4h", 0.2232, 0.714, 0.5]], "relaxed_in": "r²SCAN", "before_relaxation": {"source": "a guess, made by putting other elements into another crystal's structure, and relaxing or resizing it with learned potentials", "space_group": "Pbam", "cell": {"a": 11.217, "b": 15.514, "c": 3.472}, "sites": [["Mn", "2a", 0, 0, 0], ["Mn", "4g", 0.1508, 0.2734, 0], ["Ta", "4h", 0.1885, 0.8766, 0.5], ["Se", "4g", 0.0194, 0.8443, 0], ["Se", "4g", 0.2145, 0.9999, 0], ["Se", "4h", 0.0785, 0.3701, 0.5], ["Se", "4h", 0.2254, 0.7105, 0.5]]}}, "values": {"formation_energy_eV_per_atom": -0.818, "energy_above_hull_meV_per_atom": 63, "cohesive_energy_eV_per_atom": 4.34, "band_gap_eV": 0.0, "states_at_fermi_level_per_eV_per_atom": 0.2, "unenhanced_sommerfeld_coefficient_mJ_per_K2_per_mol_of_atoms": 0.46, "density_g_per_cm3": 6.36, "volume_Å3_per_atom": 23.27, "magnetic_order": "ferrimagnetic", "kind_of_order_is_decided_in_this_method": true, "net_moment_μB_per_formula_unit": 9.0, "formation_energy_with_spin_orbit_eV_per_atom": -0.815, "band_gap_with_spin_orbit_eV": 0.0, "states_at_fermi_level_with_spin_orbit_per_eV_per_atom": 0.2, "dimensions_of_bonding": 3, "is_polar": false, "nearest_neighbours_Å": {"Mn–Se": 2.41, "Ta–Se": 2.6}, "neighbours": {"Mn1": "4 Se (2 at 2.41 and 2 at 2.43 Å) and 4 Ta at 3.29 Å [MnSe₄ square, angles 86 to 94°]", "Mn2": "5 Se (4 at 2.44 and 1 at 2.62 Å) and 2 Ta at 3.03 Å [MnSe₅ square pyramid]", "Ta": "6 Se (2 at 2.60, 1 at 2.61 and 3 at 2.62 Å), 4 Mn (2 at 3.03 and 2 at 3.29 Å) and 2 Ta at 3.48 Å [TaSe₆ trigonal prism]", "Se1": "2 Mn at 2.43 and 2.62 Å and 2 Ta at 2.62 Å", "Se2": "1 Mn at 2.41 Å and 2 Ta at 2.60 Å", "Se3 and Se4": "2 Mn at 2.44 Å and 1 Ta at 2.61 to 2.62 Å"}, "shortest_distances_of_other_pairs_Å": {"Mn–Mn": 3.48}, "lowest_mixture_of_other_formulas": [{"formula": "MnSe", "space_group": "F-43m", "share_of_atoms": 0.462, "formation_energy_eV_per_atom": -0.94, "structure_is_from": "the Materials Project"}, {"formula": "TaSe3", "space_group": "P2_1/m", "share_of_atoms": 0.308, "formation_energy_eV_per_atom": -0.749, "structure_is_from": "the Materials Project"}, {"formula": "TaSe2", "space_group": "R3m", "share_of_atoms": 0.231, "formation_energy_eV_per_atom": -0.939, "structure_is_from": "the Materials Project"}], "energy_above_that_mixture_meV_per_atom": 63}, "notes_on_the_results": {"notes": ["Through its 4 Se, Mn1 shares edges with 4 Ta, and corners with 2 Mn (Mn–Se–Mn 130°). Through its 5 Se, Mn2 shares edges with 2 Mn and 2 Ta, and corners with 1 Mn (Mn–Se–Mn 130°) and 2 Ta. Through its 6 Se, Ta shares edges with 4 Mn and 2 Ta, and corners with 2 Mn.", "The MnSe in the mixture lies 40 meV per atom below its usual form, which is in space group Fm-3m (COD 1541251).", "The relaxed crystal is itself among the listed phases, one built by analogy with a form of Ta₂Ni₃Se₈."]}, "run_times": {"relaxation_and_ground_state": ["The learned potential PET-OMat, first guess at the structure, which DFT may not use (26 atoms): 9 s on 4 vCPUs (AMD EPYC).", "r²SCAN single point (26 atoms, 20 k-points, spin-polarised): 46 s on 4 vCPUs (AMD EPYC).", "r²SCAN single point, 13 runs (spin-polarised): from 27 s (26 atoms, 84 k-points, light settings) to 2.6 min (104 atoms, 24 k-points, light settings) on 16 vCPUs (AMD EPYC), summing to 13 min.", "r²SCAN relaxation, 2 runs (26 atoms, spin-polarised): 71 s (72 k-points, 6 steps) and 2.2 min (168 k-points, 5 steps) on 16 vCPUs (AMD EPYC).", "r²SCAN single point (26 atoms, 84 k-points, spin-polarised, light settings): 90 s on 16 vCPUs (AMD EPYC).", "r²SCAN single point with band energies, 2 runs (26 atoms, 168 k-points, spin-polarised): 75 s (bands at 11 k-points) and 1.9 min (bands at 94 k-points) on 16 vCPUs (AMD EPYC).", "r²SCAN single point with density of states (26 atoms, 42 k-points, 336-point k-mesh for the density of states, spin-polarised): 64 s on 16 vCPUs (AMD EPYC).", "r²SCAN+SOC single point with density of states (26 atoms, 42 k-points, 336-point k-mesh for the density of states): 3.5 min on 16 vCPUs (AMD EPYC).", "Together these used 6.9 vCPU-hours."]}}